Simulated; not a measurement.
{"formula": "PtRh5Te12", "space_group": "C2/m", "property": "plasma frequency and Fermi velocity", "method": {"name": "r²SCAN+rVV10", "program": "The DFT code and BoltzTraP2 26.3.1", "known_error": "In our tests on 28 metals, its plasma frequencies missed the measured ones by 13% in the median and were mostly too high, most of all in the magnets Fe and FeSn, at 1.7 and 2.6 times the measured."}, "notes": ["BoltzTraP2 interpolated the bands from 996 irreducible k-points. The sums over the Fermi surface are at 300 K, without spin–orbit coupling. The plasma frequency is Drude's, unscreened. All electrons are taken to have one mean free path λ, which isn't calculated. Correlations that make electrons heavier are left out."], "values": {"plasma_frequency_eV": 3.42, "rms_fermi_velocity_1e5_m_per_s": 5.01, "resistivity_times_mean_free_path_1e-16_ohm_m2": 22.7, "lowest_plasma_frequency_eV": 1.94, "highest_plasma_frequency_eV": 4.01, "resistivity_times_mean_free_path_along_best_axis_1e-16_ohm_m2": 16.7, "resistivity_times_mean_free_path_along_worst_axis_1e-16_ohm_m2": 70.1}, "structure": {"cell": {"a": 6.749, "b": 11.705, "c": 11.672, "beta": 101.06}, "sites": [["Pt", "2a", 0, 0, 0], ["Rh", "2d", 0, 0.5, 0.5], ["Rh", "4g", 0, 0.3333, 0], ["Rh", "4h", 0, 0.1671, 0.5], ["Te", "4i", 0.2068, 0, 0.6218], ["Te", "4i", 0.3789, 0, 0.1227], ["Te", "8j", 0.1282, 0.169, 0.8773], ["Te", "8j", 0.2068, 0.3333, 0.6219]], "relaxed_in": "r²SCAN+rVV10", "starting_structure": "a calculated one from the Alexandria database"}, "ground_state": {"method": "r²SCAN+rVV10", "program": "dft", "energy_above_hull_meV_per_atom": 57, "magnetic_order": "none"}, "notes_on_the_results": {"notes": ["The plasma frequency is 4.01 eV along b, 3.92 along a and 1.94 normal to the ab plane, with a root mean square of 3.42. On their own k-mesh, these sums have 0.45 states per eV and atom at the Fermi level.", "The resistivity times λ is 16.7 × 10⁻¹⁶ Ω m² along b, 17.2 along a and 70.1 normal to the ab plane, with a harmonic mean of 22.7."]}, "run_times": {"this_property": ["r²SCAN+rVV10 single point with band energies, 8 runs (18 atoms, 120 k-points): from 20 s (bands at 140 k-points) to 3.2 min (bands at 498 k-points) on 16 vCPUs, summing to 14 min.", "BoltzTraP2, band interpolation and Boltzmann transport, 4 runs (18 atoms, 6 bands): from 3 s (60 irreducible k-points) to 5 s (996 irreducible k-points) on 4 vCPUs (AMD EPYC), summing to 15 s.", "Together these used 3.7 vCPU-hours."]}}